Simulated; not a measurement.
{"formula": "Zr2SnSb2", "space_group": "P4/mbm", "property": "Mössbauer parameters", "of": {"nucleus": "121Sb"}, "method": {"name": "r²SCAN", "program": "dft", "known_error": "In our tests its isomer shifts missed 16 measured ones by 0.5 mm/s on average, and its quadrupole couplings missed 83 measured ones of various elements, three of them Sb's, by 10% in the median."}, "notes": ["The parameters are for atoms at rest. Velocities are for the γ ray of 37.13 keV. The coupling is eQVzz, for the ground level's tabulated quadrupole moment Q of −543 mb (Stone, IAEA, INDC(NDS)-0833, 2021).", "The isomer shift is against InSb, from the density at the nucleus by a straight line that is fitted to the measured shifts of 16 sites. In our tests that line put InSb itself at +0.47 mm/s, and not at zero. How well it ranks similar crystals hasn't been tested.", "Spin–orbit coupling is left out, which can move the gradients at and beside Sn and Sb. In our tests it moved some heavy elements' by next to nothing, and Bi's in Bi₂Se₃ by over half."], "structure": {"cell": {"a": 7.847, "c": 3.905}, "sites": [["Zr", "4g", 0.1487, 0.6487, 0], ["Sn", "2a", 0, 0, 0], ["Sb", "4h", 0.3518, 0.8518, 0.5]], "relaxed_in": "r²SCAN", "starting_structure": "a calculated one from the Alexandria database"}, "values": {"sites": {"Sb": {"isomer_shift_mm_per_s": 0.65, "quadrupole_coupling_mm_per_s": -4.76, "Vzz_1e21_V_per_m2": 10.9, "asymmetry": 0.24, "Vzz_axis": "at right angles to c"}}}, "ground_state": {"method": "r²SCAN", "program": "dft", "energy_above_hull_meV_per_atom": 102, "magnetic_order": "none"}, "notes_on_the_results": {"notes": ["By Löwdin's projections, Sb's valence shell holds 1.57 s and 3.56 p electrons, of which the p orbital along the axis of Vzz holds 1.15 electrons, and the two across it 1.21 each on average. These counts move charge from anions to cations, so they compare only between sites with like neighbours, and to about 0.03 electron. In our tests an imbalance of under 0.2 electron followed the gradient poorly. In a few test crystals an s electron was worth about −19 mm/s of shift, and a p electron +1."]}, "run_times": {"this_property": ["r²SCAN single point with electric field gradients, 2 runs (10 atoms): 9 s (784 k-points) and 17 s (1,664 k-points) on 16 vCPUs (AMD EPYC).", "r²SCAN single point (10 atoms, 400 k-points): 28 s on 4 vCPUs (AMD EPYC).", "Together these used 8.8 vCPU-minutes."]}}